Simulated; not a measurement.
{"formula": "Fe3Ga", "space_group": "Pm-3m", "property": "magnetic moments under pressure", "method": {"name": "r²SCAN, from cells of slightly less and more volume with the shape and atoms relaxed, at 0 K", "program": "dft", "known_error": "In our tests of r²SCAN on three strongly magnetic metals, the net moment's fall with pressure was within 12% of the measured one in two of them, but three times too small in YFe₂, and in 29 crystals whose d ln m/d ln V was 1 or more, another meta-GGA found no magnetic order in half, and typically differed by a factor of two in the rest."}, "notes": ["The remaining notes are on the crystal's structure and ground state.", "r²SCAN can give a metal moments that are too large, or that the real one lacks, and can choose the wrong order."], "caution": "The crystal's structure or ground state is in some doubt; see the notes after the results.", "values": {"log_moment_slope_with_log_volume": 0.56, "hydrostatic_bulk_modulus_GPa": 173}, "structure": {"cell": {"a": 3.642}, "sites": [["Fe", "3c", 0, 0.5, 0.5], ["Ga", "1a", 0, 0, 0]], "relaxed_in": "r²SCAN", "starting_structure": "a measured one from the Crystallography Open Database"}, "ground_state": {"method": "r²SCAN", "program": "dft", "energy_above_hull_meV_per_atom": 0, "magnetic_order": "ferromagnetic"}, "notes_on_the_results": {"notes": ["With 2% less and more volume (steps of 0.02 in ln V), and the shape and atoms relaxed, in the same magnetic order, the pressure changes by +3.69 and −3.25 GPa, which is a bulk modulus of 173 GPa.", "The integral of the spin density's size, which is 2.10 μB per atom, changes by −1.06% when squeezed and by +1.20% when stretched, so d ln m/d ln V is 0.56. The net moment changes by −0.042 and +0.057 μB per formula unit.", "The remaining notes are on the crystal's structure and ground state.", "Only estimates put some other structures of this formula higher, so one may still be lower. They rest partly on a stored DFT result in the DFT code's r²SCAN, and partly on a structure that a learned potential relaxed, and DFT didn't."]}, "run_times": {"this_property": ["r²SCAN relaxation in a fixed cell, 3 runs (4 atoms, 4,394 k-points, spin-polarised, 1 step): 10 to 24 s each on 16 vCPUs (Intel Xeon), summing to 44 s."]}}